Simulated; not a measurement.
{"property": "XPS core-level shifts at a defect", "host": "α-Al₂O₃", "formula": "Al2O3", "space_group": "R-3c", "defect": "Ge on a site of Al next to N on a site of O", "symbol": "Ge_Al–N_O(0)", "charge": 0, "series": ["Core-level shifts of Ge in α-Al₂O₃", "Core-level shifts of N in α-Al₂O₃", "Core-level shifts of the host's atoms around a guest on a site of Al next to N on a site of O in α-Al₂O₃"], "method": "Every value is calculated by DFT, and not measured, in the plane-wave PAW program VASP 6.6.1. The cell has 190 sites, on a lattice from r²SCAN in our DFT code, with one mean-value k-point, a cutoff of 410 eV, a finer grid for the density than usual and the PAW files Al_GW, Ge_d_GW, N and O. The start is the lowest state of this charge in an earlier search of many sites, shapes and spins, in r²SCAN and HSE06. Its relaxation is in the meta-GGA r²SCAN, as a closed shell. That state's bonds, charges and core levels are used to choose at most three atoms, within 5.5 Å of the defect. On that structure, r²SCAN, the screened hybrid HSE06 and the GGA PBEsol give each one's binding energy as the difference of two total energies (ΔSCF), without and with a whole core hole. Its electron leaves the cell, the valence electrons relax, and the atoms and the other core electrons are held. The hole has no spin, and there is no spin–orbit coupling. Such an energy holds a constant of the PAW file, so only its shift is given, from a reference in the same supercell. Our own code aligns each cell with the perfect one by its far atoms' core levels, and takes out the potential of a charged defect's images, as Kumagai and Oba's point charges (Phys. Rev. B 89, 195205) in the crystal's calculated static permittivity. Bader charges are from critic2, with the smooth valence density summed in the whole density's basins, so they can differ from all-electron ones. The warm-ups start from neutral atoms' density, which in a charged cell draws a harmless warning from VASP's mixer (BRMIX).", "definitions": "A positive shift is to a higher binding energy. It's that between two peaks of one sample, with one Fermi level, in the limit of few defects. A defect that moves the Fermi level also moves all the peaks together, which isn't counted. A charged defect's own potential is counted, with no screening by free carriers or by a nearby defect of the other sign. The initial-state part is from the Kohn–Sham core level in the ground state, and the screening part is the rest, which is negative where the electrons screen the hole better than at the reference. The final state is the one that an SCF with a closed shell reached, and there are no satellites, widths or intensities. Few atoms lie beside a dilute defect, so a shift doesn't show that its peak could be seen. A small v is a vacancy.", "lab_check": "This method missed its lab check, whose mark was a mean miss of 25%. On 36 shifts of a host's atom with one or two known bonds changed, r²SCAN's mean miss was 0.63 eV, or 56% of the measured shifts' mean size (59% in HSE06 and 52% in PBEsol). Of the 34 that were measured at 0.3 eV or more, it gave 33 the right sign and 1 almost no shift, but it gave the smaller shift of Si–H in silicon the wrong sign. All are lines of O, C, Si, Ge or As, so no metal's line was checked, and none was measured at a lone defect in a bulk crystal. They are of the same bond at a surface, at an interface or in a film, where its strain, screening and charge differ. Our shift was too large in 13 of the 14 where our defect was charged (mostly O–H), and too small in 15 of the 22 where it was neutral. On 6 shifts between two forms of a guest, mostly in heavily doped or implanted samples, r²SCAN's mean miss was 2.55 eV (89%), with every sign right. Most of that miss is from two shifts in SiO₂ between forms of opposite charge, which it made about 2.5 times too large.", "known_error": "In our tests in r²SCAN, a cell about twice as large moved 35 shifts at 16 charged defects by a mean 0.02 eV (1.5% of their mean size) and at most 0.08, and 12 shifts at 6 neutral ones by a mean 0.04 eV (6%) and at most 0.15, at a deep defect in silicon. A cutoff of 600 eV with harder PAW files for the light elements moved 20 shifts by a mean 0.01 eV (0.7%). Like atoms' core levels in the perfect cells differ by up to 0.04 eV, and mostly by under 0.01, so a shift of under 0.1 eV means little. Searching 61 defects again, with three times the random moves, found a lower state at 7 of their 183 stable charges (4%).", "notes": ["In our tests on a few gas molecules, the frozen core of this PAW file for Al put two Al 2p shifts a mean 0.15 eV (12%) off all-electron ΔSCF's in PySCF."], "lines": [{"line": "Ge 2p", "atom": "Ge1", "which": "the defect's own Ge", "neighbours_in_r²SCAN": "1 N at 1.79 Å and 5 O at 1.88 to 2.04 Å", "Bader_charge_in_r²SCAN_e": 2.4, "against": "the line of Ge_Al(+1) in the same crystal", "shift_eV": {"r²SCAN": -1.07, "HSE06": -1.05, "PBEsol": -1.02}, "agreement_between_methods": "The three methods agree on the sign. They span 0.05 eV, or 5% of their mean size.", "parts_in_r²SCAN_eV": {"initial_state": -0.93, "screening": -0.14}, "alignment_and_images_included_in_r²SCAN_eV": -0.34, "reference_sites_in_r²SCAN": [{"neighbours": "6 O at 1.85 to 1.96 Å", "Bader_charge_e": 2.52}]}, {"line": "N 1s", "atom": "N2", "which": "the defect's own N", "neighbours_in_r²SCAN": "1 Ge at 1.79 Å and 3 Al at 1.85 to 1.93 Å", "Bader_charge_in_r²SCAN_e": -2.04, "against": "the line of N_O(-1) in the same crystal", "shift_eV": {"r²SCAN": 1.5, "HSE06": 1.5, "PBEsol": 1.44}, "agreement_between_methods": "The three methods agree on the sign. They span 0.06 eV, or 4% of their mean size.", "parts_in_r²SCAN_eV": {"initial_state": 1.73, "screening": -0.23}, "alignment_and_images_included_in_r²SCAN_eV": 0.34, "reference_sites_in_r²SCAN": [{"neighbours": "4 Al at 1.82 to 1.89 Å", "Bader_charge_e": -2.34}]}, {"line": "Al 2p", "atom": "Al3", "which": "the Al whose bonds the defect changes most, or one of several such, which is on or near a site of its own, 1.9 Å from the nearest part of the defect", "neighbours_in_r²SCAN": "1 N at 1.85 Å and 5 O at 1.87 to 2.00 Å", "Bader_charge_in_r²SCAN_e": 2.51, "against": "the line of Al in the perfect crystal", "shift_eV": {"r²SCAN": -0.59, "HSE06": -0.59, "PBEsol": -0.56}, "agreement_between_methods": "The three methods agree on the sign. They span 0.03 eV, or 5% of their mean size.", "parts_in_r²SCAN_eV": {"initial_state": -0.48, "screening": -0.11}, "alignment_and_images_included_in_r²SCAN_eV": 0.0, "reference_sites_in_r²SCAN": [{"neighbours": "6 O at 1.86 to 1.97 Å", "Bader_charge_e": 2.52}]}], "structure_in_r²SCAN": {"shape": "One Ge lies on a 6-fold site of Al, with 1 N at 1.79 Å and 5 O at 1.88 to 2.04 Å. One N lies on a 4-fold site of O, with 1 Ge at 1.79 Å and 3 Al at 1.85 to 1.93 Å. Those two atoms are 1.79 Å apart.", "largest_force_eV_per_Å": 0.02, "triplet_above_the_closed_shell_at_this_structure_and_k_point_eV": 5.69, "nearest_and_most_shifted_atoms": {"columns": "atom, x, y and z (Å from the defect's middle), Bader charge (e), and initial-state shift (eV; Al 2p, Ge 2p, N 1s and O 1s) from its own site in the perfect crystal, or for one of the defect's own atoms from its reference", "rows": ["Ge1 -0.808 0.057 -0.381 +2.40 -0.93", "N2 0.808 -0.057 0.381 -2.04 +1.73", "Al3 1.513 1.436 1.219 +2.51 -0.48", "O4 -1.633 1.562 0.381 -1.55 +0.66", "O5 -1.808 -1.340 0.385 -1.55 +0.66", "Al6 1.525 -1.300 -0.912 +2.51 -0.39", "Al7 1.495 -1.285 1.705 +2.51 -0.40", "O8 -0.144 -1.213 -1.813 -1.59 +0.23", "O9 -0.162 1.350 -1.801 -1.59 +0.34", "O10 -2.319 0.055 -1.756 -1.58 +0.45", "O11 3.003 -1.326 0.388 -1.68 -0.20", "O12 0.777 -2.621 0.397 -1.68 -0.24", "O13 2.252 0.180 2.586 -1.68 -0.20", "O14 2.457 0.060 -1.801 -1.68 -0.11", "Al15 -0.869 0.056 -3.119 +2.52 +0.09", "O16 -0.155 -1.442 2.578 -1.69 -0.07"]}, "references": {"Ge_Al(+1)": "One Ge lies on a 6-fold site of Al, with 6 O at 1.85 to 1.96 Å.", "N_O(-1)": "One N lies on a 4-fold site of O, with 4 Al at 1.82 to 1.89 Å."}, "primitive_cell_Å": ["-4.7596 0.0000 0.0000", "2.3798 -4.1219 0.0000", "-2.3798 1.3740 4.3321"], "supercell_matrix": [[-2, -3, -1], [0, 2, -1], [3, 0, -1]], "nearest_image_Å": 12.7}, "run_times": ["r²SCAN relaxation in VASP, with core levels and a triplet's single point, 3 runs (190 atoms): 696 to 1,056 s each on 16 vCPUs (AMD EPYC).", "r²SCAN relaxation of the perfect cell in VASP, with core levels (190 atoms): 185 s on 16 vCPUs (Intel Xeon).", "r²SCAN single point in VASP, and its Bader charges in critic2, 4 runs (190 atoms): 328 to 502 s each on 16 vCPUs (AMD EPYC, Intel Xeon).", "r²SCAN single points without a core hole and with each, in VASP, from a semilocal warm-up, 5 runs (190 atoms): 386 to 648 s each on 16 vCPUs (AMD EPYC, Intel Xeon).", "HSE06 single point without a core hole, in VASP, from a semilocal warm-up, 4 runs (190 atoms): 898 to 1,289 s each on 16 vCPUs (AMD EPYC, Intel Xeon).", "HSE06 single point with a core hole, in VASP, from a semilocal warm-up, 7 runs (190 atoms): 964 to 1,263 s each on 16 vCPUs (AMD EPYC, Intel Xeon).", "PBEsol single points without a core hole and with each, in VASP, from a semilocal warm-up, 5 runs (190 atoms): 163 to 578 s each on 16 vCPUs (AMD EPYC).", "PBEsol single point without a core hole, in VASP, from a semilocal warm-up (190 atoms): 137 s on 16 vCPUs (AMD EPYC)."]}